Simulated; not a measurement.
{"material": "amorphous Ta₁O₁.₈₂N₀.₄₅ on InP", "family": "amorphous insulators on silicon, germanium and other cubic channels", "design": {"channel": "InP", "host": "Ta", "guest": null, "share": 0.3, "nitrogen": 0.2}, "what": "band alignment of amorphous Ta₁O₁.₈₂N₀.₄₅ and InP(001), as the mean of 10 stacks", "method": "A stack is periodic, with two abrupt interfaces on InP(001), and has no native oxide, interlayer, hydrogen or fixed charge. Both of the channel's faces end in In. The insulator has just enough extra anions to take the electrons of the faces' cut bonds. The insulator was melted and quenched between the faces by the learned potential PET-MAD, with every mass set to 25 u, under restraints that keep the channel whole, its back bonds free of anions, the anions apart and the film unpolarised. Then r²SCAN relaxed it for up to about eight steps at one k-point, with the channel's inner planes held, and lined up the two sides by the potentials at their atoms. The insulator's edges are medians over 6 cells of the glass alone, which PET-MAD quenched and r²SCAN relaxed. They are from PBE0 with 1/ε∞ of exact exchange, in one snapshot of PET-MAD's zero-point and 300 K vibrations. The channel's edges are HSE06's at r²SCAN's lattice, with the valence edge raised as spin–orbit coupling raises r²SCAN's. The code is our DFT code, but for the channel's lattice and spin–orbit shift and the glass's ε∞, which are VASP's. The optical permittivity is from r²SCAN in VASP.", "check_against_measurements": {"summary": "This method failed its check, against internal photoemission from one group on 12 channels and photoemission from seven groups on silicon. Between channels, a change in the insulator's conduction edge over the channel's valence edge was 0.68 eV off (root mean square), where 0.5 was allowed and predicting no change gives 0.70. A change of insulator was 0.69 eV off for electrons, against 0.64, and 0.87 for holes, against 0.92. Without silica, both were about twice as far off as predicting no change. Against internal photoemission, the conduction edges of insulators other than silica lay 0.5 eV too low on silicon, on average, and 0.5 eV too high on germanium. Barriers for holes were 0.7 eV too high on average, and Al₂O₃'s and HfO₂'s on silicon 0.9 to 2.3 eV too high. Nine of the alloy channels weren't compared, SiGe among them. The channel's gap, which the barrier for electrons subtracts, is unchecked, as are the density, the permittivity and the bonds.", "properties": {}}, "caveats": ["The potential feels no long-range field, and it sets where the ions near the interface end up, and so the interface's dipole. Melting eight pairs again in r²SCAN moved their mean barriers by up to 0.7 eV, and the standard errors leave that out.", "A stack has a gap if r²SCAN gives it over 0.3 eV at its one k-point. The others are averaged in, and the mean is unsound if they are the majority.", "By our own rule, a cell is partly crystallised if its cations' strongest Bragg peak is over half a perfect crystal's. Glassy ones have 0.15 to 0.4 of it, and some lie between.", "The hybrid's gaps of these glasses can miss those of real films by about 2 eV either way. Silica's is 9.9 eV against a measured 8.9 (Afanas'ev and Stesmans, 2000)."], "percent_of_stacks_with_a_gap": 100.0, "channel_gap_ev": 1.329, "values": {"electron_barrier_ev": 1.53, "hole_barrier_ev": 1.316, "insulator_gap_ev": 4.175, "density_g_cm3": 7.367, "optical_permittivity": 4.704}, "standard_errors_of_sampling": {"electron_barrier_ev": 0.095, "hole_barrier_ev": 0.092, "insulator_gap_ev": 0.057, "density_g_cm3": 0.04, "optical_permittivity": 0.062}, "standard_deviation_between_stacks_ev": 0.268, "with_the_glass_edges_from": {"r2scan": {"electron_barrier_ev": 1.044, "hole_barrier_ev": 0.794}, "hse06": {"electron_barrier_ev": 1.382, "hole_barrier_ev": 1.296}, "dielectric_dependent_pbe0_at_rest": {"electron_barrier_ev": 1.656, "hole_barrier_ev": 1.5}}, "partly_crystallised_but_counted_with_the_rest": {"stacks": "0 of 10", "cells_of_the_glass": "0 of 6"}, "definitions": "The barrier for holes is the channel's valence edge less the insulator's, and that for electrons is the insulator's conduction edge less the channel's. By our own rule, the glass's valence edge passes over one filled level for every 20 anions, which in oxides usually puts it 0.2 to 0.7 eV under the highest, and with nitrogen can put it further. Its conduction edge passes over up to as many empty levels that are spread over fewer than ten atoms.", "run_times": ["r²SCAN and HSE06 on the channel's crystal in our DFT code (8 atoms): 28 s on 16 vCPUs (AMD EPYC).", "melt, quench and vibrations of the glass with PET-MAD, 6 runs (98 atoms): 875 to 1,927 s each on 4 vCPUs (AMD EPYC, Intel Xeon).", "r²SCAN relaxation of the glass in our DFT code, 6 runs (98 atoms): 231 to 606 s each on 16 vCPUs (AMD EPYC, Intel Xeon).", "levels of the glass in our DFT code, once with HSE06 and twice with dielectric-dependent PBE0, 6 runs (98 atoms): 158 to 317 s each on 16 vCPUs (AMD EPYC).", "melt and quench of the insulator on the channel with PET-MAD, 10 runs (236 atoms): 604 to 1,656 s each on 16 vCPUs (AMD EPYC, Intel Xeon).", "r²SCAN relaxation of the stack in our DFT code, 10 runs (236 atoms): 250 to 514 s each on 16 vCPUs (AMD EPYC, Intel Xeon)."]}